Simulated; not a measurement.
{"formula": "Sc3WMn8", "space_group": "P1", "property": "magnetic ground state among collinear orders", "method": {"name": "r²SCAN", "program": "dft", "known_error": "On metals of V to Ni other than oxides and halides in our tests, it told rightly whether a magnet has a net moment or is an antiferromagnet in 82 of 96, made strong magnets' net moments 14% too large on average, and gave moments to 13 of 22 that have no magnetic order. Its competing phases and elements may have used any of our builds. Put on one zero, their energies agreed within 0.13 meV per atom in nine of ten, but about one magnetic run in fifty ended in another state."}, "notes": ["The moments are spins alone, and a site's is that within a sphere whose radius is about 0.4 of its atom's shortest bond.", "A label such as Sc2 counts that element's sites, in the structure's order.", "The values with spin–orbit coupling rest on a further run, with no atom moved and the spins started along c. All the others leave it out.", "Plain r²SCAN's moments in the antiferromagnetic metals that we tested were about right where the measured ones are large, but 1 to 2 μB too high where those are about 2 μB or less. Plain r²SCAN also gives moments, small or large, to many metals that have no magnetic order.", "r²SCAN's large moments on Mn made several metals' volumes over 5% too large in our tests."], "caution": "Some of these results are doubtful; see the notes after them.", "values": {"magnetic_order": "antiferromagnetic", "kind_of_order_is_decided_in_this_method": true, "net_moment_μB_per_formula_unit": 0.0, "site_moments_μB": {"Sc2": [0.04, -0.04], "Mn4": [3.09, -3.09], "Mn8": [3.44, -3.44], "Mn1": [3.26, -3.26], "Mn6": [3.19, -3.19], "Mn3": [3.23, -3.23], "Mn7": [3.29, -3.29], "Mn2": [3.26, -3.26], "Mn5": [3.28, -3.28]}, "with_spin_orbit": {"sizes_of_spin_moments_μB": {"Mn": {"from": 3.09, "to": 3.43}}}, "without_it_on_the_same_k_points": {"sizes_of_spin_moments_μB": {"Mn": {"from": 3.09, "to": 3.44}}}, "list_of_orders": [{"order": "the ground state's order (spins opposed in 2/3 of the Mn–Mn pairs at 2.50 Å, 2/3 at 2.62 Å, 2/3 at 4.29 Å and 1/3 at 4.39 Å)", "energy_meV_per_magnetic_atom": -207}, {"order": "spins opposed in 2/3 of the Mn–Mn pairs at 2.50 Å, 2/3 at 2.62 Å, 1/3 at 4.29 Å and 1/3 at 4.39 Å", "energy_meV_per_magnetic_atom": -200}, {"order": "spins opposed in 2/3 of the Mn–Mn pairs at 2.50 Å, 2/3 at 2.62 Å, 2/3 at 4.29 Å and 2/3 at 4.39 Å", "energy_meV_per_magnetic_atom": -185}, {"order": "spins opposed in all of the Mn–Mn pairs at 2.50 Å, 2/3 at 2.62 Å, 2/3 of the Mn–W pairs at 2.94 Å, none of the Mn–Mn pairs at 4.29 Å and 1/3 at 4.39 Å (0.3 μB on W)", "energy_meV_per_magnetic_atom": -160}, {"order": "Mn opposed to W (spins opposed in none of the Mn–Mn pairs at 2.50 Å, none at 2.62 Å, all of the Mn–W pairs at 2.94 Å, none of the Mn–Mn pairs at 4.29 Å and none at 4.39 Å) (1.7 μB on W)", "energy_meV_per_magnetic_atom": 0}]}, "structure": {"cell": {"a": 5.114, "b": 5.114, "c": 8.855, "alpha": 73.31, "beta": 89.39, "gamma": 60.24}, "sites": [["Sc", "1a", 0, 0, 0], ["Sc", "1a", 0.1252, 0.7496, 0.379], ["Sc", "1a", 0.4948, 0.019, 0.5163], ["W", "1a", 0.6103, 0.7975, 0.8797], ["Mn", "1a", 0.0511, 0.3872, 0.7102], ["Mn", "1a", 0.0542, 0.3717, 0.1852], ["Mn", "1a", 0.0649, 0.889, 0.6974], ["Mn", "1a", 0.3109, 0.3895, 0.943], ["Mn", "1a", 0.5599, 0.8842, 0.1888], ["Mn", "1a", 0.5607, 0.3995, 0.7022], ["Mn", "1a", 0.5677, 0.3907, 0.1781], ["Mn", "1a", 0.8072, 0.3874, 0.4443]], "relaxed_in": "r²SCAN", "starting_structure": "a calculated one from the Alexandria database"}, "ground_state": {"method": "r²SCAN", "program": "dft", "energy_above_hull_meV_per_atom": 84}, "notes_on_the_results": {"notes": ["By their coarse meshes of k-points, the list's energies can be several meV off.", "The crystal's relaxation began in space group R3m with 12 atoms in the primitive cell, and didn't keep that symmetry.", "Spins are opposed in all of the Mn2–Mn7 pairs at 2.44 Å and in all of the Mn1–Mn4 pairs at 2.47 Å.", "This is the lowest state found from 69 collinear starts. The list's distances and energies, per Mn, are from rougher runs with fewer k-points, on one structure from earlier in the search, far from the final one. With the two compared states relaxed and with the full k-points, this state lies 267 meV per Mn below the state whose large Mn spins are parallel. The list leaves out further states, from −142 up.", "In the relaxed state with parallel spins, an ion's moment is under half of its size here, so that difference isn't a coupling of the spins."]}}